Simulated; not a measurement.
{"formula": "HfPd3Ga2", "space_group": "P-3m1", "property": "relaxed structure and formation energy", "method": {"name": "r²SCAN", "program": "dft", "known_error": "On alloys and other crystals with few anions or none in our tests, it missed measured formation enthalpies by 0.05 eV per atom and volumes by 1.5% on average. Its competing phases and elements may have used any of our builds. Put on one zero, their energies agreed within 0.13 meV per atom in nine of ten, but about one magnetic run in fifty ended in another state."}, "notes": ["A learned potential took the relaxation's first steps, and DFT finished it. No distortion of lower symmetry was looked for, except any that an order of spins or orbitals brings, so the crystal may be unstable against one.", "The values with spin–orbit coupling rest on a further run, with no atom moved. All the others leave it out.", "The hull is built from a list of measured and predicted phases of these elements, in the same method. Most of those were relaxed by a learned potential and then loosely by DFT, which in a few left the potential's cell as it was.", "In our tests the cohesive energies of 22 transition metals missed by 0.4 eV per atom on average, and a compound carries its elements' errors in proportion.", "The states at the Fermi level are averaged over about 0.1 eV.", "A label such as Pd1 counts that element's sites, in the structure's order.", "The formation energy is relative to hcp Hf, fcc Pd (ferromagnetic in r²SCAN, unlike the real metal; the moments lower that metal by about 10 meV per Pd atom) and α-Ga.", "Our list of phases has no other structure of this formula, so none was compared."], "values": {"formation_energy_eV_per_atom": -0.669, "energy_above_hull_meV_per_atom": 68, "cohesive_energy_eV_per_atom": 4.73, "band_gap_eV": 0.0, "states_at_fermi_level_per_eV_per_atom": 0.39, "unenhanced_sommerfeld_coefficient_mJ_per_K2_per_mol_of_atoms": 0.91, "density_g_per_cm3": 11.22, "volume_Å3_per_atom": 15.71, "magnetic_order": "none", "formation_energy_with_spin_orbit_eV_per_atom": -0.667, "band_gap_with_spin_orbit_eV": 0.0, "states_at_fermi_level_with_spin_orbit_per_eV_per_atom": 0.39, "dimensions_of_bonding": 3, "is_polar": false, "nearest_neighbours_Å": {"Pd–Ga": 2.48, "Hf–Pd": 2.73}, "neighbours": {"Hf": "8 Pd at 2.73 to 2.82 Å and 6 Ga (3 at 3.06 and 3 at 3.20 Å)", "Pd1": "5 Ga (1 at 2.48, 3 at 2.62 and 1 at 3.04 Å), 3 Hf at 2.80 Å and 3 Pd at 3.07 Å", "Pd2": "7 Ga (3 at 2.68, 1 at 2.72 and 3 at 2.81 Å), 1 Hf at 2.82 Å and 6 Pd (3 at 3.01 and 3 at 3.07 Å)", "Pd3": "4 Ga (3 at 2.69 and 1 at 2.77 Å), 4 Hf (1 at 2.73 and 3 at 2.79 Å) and 3 Pd at 3.03 Å", "Ga1": "8 Pd (6 at 2.69 and 2 at 3.04 Å) and 6 Hf at 3.20 Å", "Ga2": "8 Pd (2 at 2.48 and 6 at 2.68 Å) [cube]", "Ga3": "8 Pd at 2.62 to 2.81 Å and 3 Hf at 3.06 Å"}, "shortest_distances_of_other_pairs_Å": {"Ga–Ga": 3.21}, "lowest_mixture_of_other_formulas": [{"formula": "PdGa", "space_group": "P2_13", "share_of_atoms": 0.444, "formation_energy_eV_per_atom": -0.656, "structure_is_from": "the Materials Project"}, {"formula": "HfPdGa", "space_group": "P-62c", "share_of_atoms": 0.333, "formation_energy_eV_per_atom": -0.749, "structure_is_from": "the Materials Project"}, {"formula": "HfPd3", "space_group": "P6_3/mmc", "share_of_atoms": 0.222, "formation_energy_eV_per_atom": -0.881, "structure_is_from": "the Materials Project"}], "energy_above_that_mixture_meV_per_atom": 68}, "structure": {"cell": {"a": 4.44, "c": 11.042}, "sites": [["Hf", "2d", "1/3", "2/3", 0.1737], ["Pd", "2c", 0, 0, 0.2754], ["Pd", "2d", "1/3", "2/3", 0.4289], ["Pd", "2d", "1/3", "2/3", 0.9266], ["Ga", "1a", 0, 0, 0], ["Ga", "1b", 0, 0, 0.5], ["Ga", "2d", "1/3", "2/3", 0.6756]], "relaxed_in": "r²SCAN", "before_relaxation": {"source": "a calculated one from the Alexandria database", "space_group": "P-3m1", "cell": {"a": 4.477, "c": 11.126}, "sites": [["Hf", "2d", "1/3", "2/3", 0.173], ["Pd", "2c", 0, 0, 0.2731], ["Pd", "2d", "1/3", "2/3", 0.4268], ["Pd", "2d", "1/3", "2/3", 0.9258], ["Ga", "1a", 0, 0, 0], ["Ga", "1b", 0, 0, 0.5], ["Ga", "2d", "1/3", "2/3", 0.6759]]}}, "notes_on_the_results": {"notes": ["No lower state came from starting with parallel or opposed spins."]}, "run_times": {"relaxation_and_ground_state": ["The learned potential PET-MAD, first guess at the structure, which DFT may not use (12 atoms): 12 s on 4 vCPUs (Intel Xeon).", "r²SCAN single point, 8 runs (12 atoms): from 9 s (243 k-points, light settings) to 36 s (243 k-points, spin-polarised, light settings) on 4 vCPUs, summing to 2.5 min.", "r²SCAN single point, 4 runs (24 atoms, 128 k-points, spin-polarised, light settings): 19 to 34 s each on 16 vCPUs (Intel Xeon), summing to 1.8 min.", "r²SCAN relaxation (12 atoms, 243 k-points, 7 steps): 12 s on 16 vCPUs (Intel Xeon).", "r²SCAN single point with band energies (12 atoms, 243 k-points, bands at 139 k-points): 10 s on 16 vCPUs (Intel Xeon).", "r²SCAN single point with density of states (12 atoms, 144 k-points, 1,152-point k-mesh for the density of states): 7 s on 16 vCPUs (Intel Xeon).", "r²SCAN+SOC single point with density of states (12 atoms, 144 k-points, 1,152-point k-mesh for the density of states): 29 s on 16 vCPUs (Intel Xeon).", "Together these used 56 vCPU-minutes."]}}